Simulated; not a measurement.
{"formula": "Y2Ni2B2CN", "space_group": "P4mm", "property": "relaxed structure and formation energy", "method": {"name": "r²SCAN", "program": "dft", "known_error": "On alloys and other crystals with few anions or none in our tests, it missed measured formation enthalpies by 0.05 eV per atom and volumes by 1.5% on average. Its competing phases and elements may have used any of our builds. Put on one zero, their energies agreed within 0.13 meV per atom in nine of ten, but about one magnetic run in fifty ended in another state."}, "notes": ["A learned potential took the relaxation's first steps, and DFT finished it. No distortion of lower symmetry was looked for, except any that an order of spins or orbitals brings, so the crystal may be unstable against one.", "The hull is built from a list of measured and predicted phases of these elements, in the same method. Most of those were relaxed by a learned potential and then loosely by DFT, which in a few left the potential's cell as it was.", "In our tests the cohesive energies of 22 transition metals missed by 0.4 eV per atom on average, and a compound carries its elements' errors in proportion.", "The states at the Fermi level are averaged over about 0.1 eV.", "A label such as Y1 counts that element's sites, in the structure's order.", "Our list of phases has no other structure of this formula, so none was compared."], "structure": {"cell": {"a": 3.52, "c": 7.551}, "sites": [["Y", "1a", 0, 0, 0], ["Y", "1b", 0.5, 0.5, 0.3304], ["Ni", "2c", 0.5, 0, 0.6712], ["B", "1a", 0, 0, 0.5159], ["B", "1b", 0.5, 0.5, 0.823], ["C", "1a", 0, 0, 0.3177], ["N", "1b", 0.5, 0.5, 0.015]], "relaxed_in": "r²SCAN", "before_relaxation": {"source": "a calculated one from the Open Quantum Materials Database", "space_group": "P4mm", "cell": {"a": 3.538, "c": 7.551}, "sites": [["Y", "1a", 0, 0, 0], ["Y", "1b", 0.5, 0.5, 0.3298], ["Ni", "2c", 0.5, 0, 0.6707], ["B", "1a", 0, 0, 0.5157], ["B", "1b", 0.5, 0.5, 0.823], ["C", "1a", 0, 0, 0.3174], ["N", "1b", 0.5, 0.5, 0.015]]}}, "values": {"formation_energy_eV_per_atom": -0.908, "energy_above_hull_meV_per_atom": 3, "cohesive_energy_eV_per_atom": 6.2, "band_gap_eV": 0.0, "states_at_fermi_level_per_eV_per_atom": 0.39, "unenhanced_sommerfeld_coefficient_mJ_per_K2_per_mol_of_atoms": 0.92, "density_g_per_cm3": 6.09, "volume_Å3_per_atom": 11.69, "magnetic_order": "none", "dimensions_of_bonding": 3, "is_polar": true, "nearest_neighbours_Å": {"B–N": 1.45, "B–C": 1.5, "Ni–B": 2.1, "Y–N": 2.38, "Y–C": 2.4}, "neighbours": {"Y1": "1 C at 2.40 Å, 4 N at 2.49 Å, 4 B at 2.83 Å, 4 Ni at 3.04 Å and 8 Y at 3.52 Å", "Y2": "1 N at 2.38 Å, 4 C at 2.49 Å, 4 B at 2.86 Å, 4 Ni at 3.12 Å and 8 Y at 3.52 Å", "Ni": "4 B (2 at 2.10 and 2 at 2.12 Å), 4 Ni at 2.49 Å and 4 Y (2 at 3.04 and 2 at 3.12 Å) [NiB₄ tetrahedron, angles 108 to 114°]", "B1": "1 C at 1.50 Å and 4 Ni at 2.12 Å", "B2": "1 N at 1.45 Å and 4 Ni at 2.10 Å", "C": "1 B at 1.50 Å and 5 Y (1 at 2.40 and 4 at 2.49 Å)", "N": "1 B at 1.45 Å and 5 Y (1 at 2.38 and 4 at 2.49 Å)"}, "lowest_mixture_of_other_formulas": [{"formula": "YNi2B2C", "space_group": "I4/mmm", "share_of_atoms": 0.75, "formation_energy_eV_per_atom": -0.562, "structure_is_from": "the Materials Project"}, {"formula": "YN", "space_group": "Fm-3m", "share_of_atoms": 0.25, "formation_energy_eV_per_atom": -1.959, "structure_is_from": "the Materials Project"}], "energy_above_that_mixture_meV_per_atom": 3}, "notes_on_the_results": {"notes": ["Through its 1 C and 4 N, Y1 shares edges with 8 Y, and corners with 4 Y (Y–N–Y 175°). Through its 4 C and 1 N, Y2 shares edges with 8 Y, and corners with 4 Y (Y–C–Y 176°). That count leaves out Ni and B.", "The formation energy is relative to hcp Y (ferromagnetic in r²SCAN, unlike the real metal; the moments lower that metal by about 40 meV per Y atom), ferromagnetic fcc Ni, α-rhombohedral B, graphite and N₂ molecules.", "No lower state came from starting with parallel or opposed spins. The first, coarse run had moments, which died in the relaxation."]}, "run_times": {"relaxation_and_ground_state": ["The learned potential PET-OMat, first guess at the structure, which DFT may not use (8 atoms): 10 s on 4 vCPUs (AMD EPYC).", "r²SCAN single point, 11 runs: from 8 s (8 atoms, 384 k-points, light settings) to 29 s (16 atoms, 196 k-points, spin-polarised, light settings) on 4 vCPUs (AMD EPYC), summing to 2.5 min.", "r²SCAN single point, 2 runs (16 atoms, spin-polarised, light settings): 14 s (192 k-points) and 19 s (250 k-points) on 16 vCPUs (AMD EPYC).", "r²SCAN relaxation, 2 runs (8 atoms, 432 k-points, spin-polarised, 6 steps): 12 to 13 s each on 16 vCPUs (AMD EPYC).", "r²SCAN single point with band energies (8 atoms, 486 k-points, bands at 214 k-points): 25 s on 4 vCPUs (AMD EPYC).", "Together these used 28 vCPU-minutes."]}}